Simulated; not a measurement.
{"formula": "YZrRu2", "space_group": "P4/mmm", "property": "electric field gradients and quadrupole couplings", "method": {"name": "r²SCAN", "program": "dft", "known_error": "In our tests on 74 crystals, 83 quadrupole couplings of various elements lay typically 10% from the measured ones, and within 25% four times in five, though small ones can be far off."}, "notes": ["The gradients are for atoms at rest. Vzz is the tensor's principal value of largest size. A coupling is the size of eQVzz/h, for the isotope's tabulated quadrupole moment Q (Stone, IAEA, INDC(NDS)-0833, 2021)."], "caution": "Some of these results are doubtful; see the notes after them.", "values": {"sites": {"Y": {"Vzz_1e21_V_per_m2": -2.49, "asymmetry": 0.0}, "Zr": {"Vzz_1e21_V_per_m2": 1.74, "asymmetry": 0.0, "isotope": "91Zr", "quadrupole_coupling_size_MHz": 7.42, "highest_NQR_line_MHz": 2.22}, "Ru": {"Vzz_1e21_V_per_m2": 0.59, "asymmetry": 0.0, "Vzz_axis": "along c (towards a neighbouring Ru)", "isotope": "101Ru", "quadrupole_coupling_size_MHz": 6.55, "highest_NQR_line_MHz": 1.96}}}, "structure": {"cell": {"a": 3.308, "c": 6.724}, "sites": [["Y", "1a", 0, 0, 0], ["Zr", "1b", 0, 0, 0.5], ["Ru", "2h", 0.5, 0.5, 0.2697]], "relaxed_in": "r²SCAN", "starting_structure": "a calculated one from the Open Quantum Materials Database"}, "ground_state": {"method": "r²SCAN", "program": "dft", "energy_above_hull_meV_per_atom": 0, "magnetic_order": "none"}, "notes_on_the_results": {"notes": ["By Löwdin's projections, Ru's d orbitals hold 7.50 electrons, and dxy + dx²−y² − (dxz + dyz)/2 − dz² is −0.01, with z along the axis of Vzz. These counts move charge from anions to cations, so they compare only between sites with like neighbours, and to about 0.03 electron. A positive imbalance makes Vzz more positive, but uneven p orbitals, which aren't counted, often outweigh it.", "At Y and Zr, a coarser mesh of k-points may change the gradient by up to a quarter, or by 0.04 × 10²¹ V/m² where it is small.", "The remaining notes are on the crystal's structure and ground state.", "Learned potentials relaxed some other structures of this formula and put them higher, and DFT didn't calculate them, so one may still be lower."]}, "run_times": {"this_property": ["r²SCAN single point with electric field gradients (4 atoms, 13,750 k-points): 19 s on 16 vCPUs (AMD EPYC).", "r²SCAN single point with electric field gradients (4 atoms, 5,184 k-points): 28 s on 4 vCPUs (AMD EPYC).", "r²SCAN single point (4 atoms, 2,744 k-points): 30 s on 4 vCPUs (Intel Xeon).", "Together these used 8.9 vCPU-minutes."]}}